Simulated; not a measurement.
{"formula": "Tl2NpW3O12", "space_group": "R-3m", "property": "magnetic ground state among collinear orders", "method": {"name": "r²SCAN", "program": "dft", "known_error": "On compounds of Ce, Yb and the actinides in our tests, it told rightly whether a magnet has a net moment or is an antiferromagnet in 29 of 41, and gave moments to 30 of 43 that have no magnetic order."}, "notes": ["The moments are spins alone, and a site's is that within a sphere whose radius is about 0.4 of its atom's shortest bond.", "The values with spin–orbit coupling rest on a further run, with no atom moved and the spins started along c. All the others leave it out. A small change in an actinide's spin doesn't show that the coupling matters little.", "A partly filled 5f shell has several states in r²SCAN, and a calculation can end in one that is up to 0.1 eV per atom above the lowest, with another gap and another ranking of the magnetic orders.", "The moments on neptunium are the spins alone, without the orbital moment, which opposes the spin and is usually as large or larger. The real moments on neptunium, and their order, may be quite different, or they may vanish.", "r²SCAN puts the filled 5f levels of neptunium too high and the empty ones too low, so the real gap may be much wider than r²SCAN's, as it was by 1.5 to 2 eV in our tests of three dioxides.", "With spin–orbit coupling a gap in r²SCAN is usually too narrow, so it needn't be nearer the real one than the gap without."], "caution": "Some of these results are doubtful; see the notes after them.", "structure": {"cell": {"a": 7.365, "c": 18.899}, "sites": [["Tl", "6c", 0, 0, 0.3365], ["Np", "3a", 0, 0, 0], ["W", "9d", 0.5, 0, 0.5], ["O", "18h", 0.1201, 0.8799, 0.1787], ["O", "18h", 0.143, 0.857, 0.9324]], "relaxed_in": "r²SCAN", "starting_structure": "a calculated one from the Alexandria database"}, "values": {"magnetic_order": "ferromagnetic", "kind_of_order_is_decided_in_this_method": false, "net_moment_μB_per_formula_unit": 3.0, "magnetisation_T": 0.12, "site_moments_μB": {"Np": 2.55}, "with_spin_orbit": {"sizes_of_spin_moments_μB": {"Np": 2.39}, "net_spin_moment_μB_per_formula_unit": 2.84}, "without_it_on_the_same_k_points": {"sizes_of_spin_moments_μB": {"Np": 2.55}, "net_spin_moment_μB_per_formula_unit": 3.0}}, "ground_state": {"method": "r²SCAN", "program": "dft", "energy_above_hull_meV_per_atom": 52}, "notes_on_the_results": {"notes": ["By their coarse meshes of k-points, the list's energies can be several meV off.", "The magnetic order is undecided, since the orders that were compared may have ended in different structures or states. The values are for the one that ends lowest.", "This is the lowest state found from 14 collinear starts. The list's distances and energies, per Np, are from rougher runs with fewer k-points, on the structure relaxed from parallel spins. With the two compared states relaxed and with the full k-points, the best other state lies 148 meV per Np higher. The list leaves out further states, from +101 up. In the list, the state at 0 is a metal.", "The spins lie far apart for so large a coupling. So the final difference probably comes from a distortion or a state that only one of the orders reached."]}}